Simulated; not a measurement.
{"formula": "Ga2SbAs", "space_group": "I-42d", "property": "Seebeck coefficient against doping and temperature", "of": {"carriers": "electrons"}, "method": {"name": "Boltzmann equation at a constant relaxation time, on HSE06's bands with spin–orbit coupling, as our own script fitted them to its levels and r²SCAN's", "program": "The DFT code and BoltzTraP2 26.3.1", "known_error": "In our tests on 16 doped crystals with gaps under 1 eV in r²SCAN, it missed 66 measured coefficients by 20 μV/K in the median, and nine in ten by under 70."}, "notes": ["BoltzTraP2 interpolated the bands from 182 k-points that symmetry leaves distinct, and misses further points near the edges by about 2 meV.", "Each mass is that of one parabolic band with as many electrons and the same conductivity or Seebeck coefficient.", "The values without an axis are for grains of all orientations side by side.", "While one sign of carrier conducts, the coefficient depends on how the relaxation time changes with energy, and not on its length. The second set of values has scattering in proportion to the density of states, which in doped crystals missed measurements by more, nearly always falling short, and sometimes had the wrong sign.", "Doping only moves the Fermi level in the static crystal's bands, which is crude at 10²¹ per cm³. Phonon drag and polarons are left out, and whether the crystal can be so doped or so heated isn't calculated.", "The remaining notes are on the crystal's structure and ground state.", "Without spin–orbit coupling, a narrow gap in r²SCAN+rVV10 of a compound of Sb, Te, Hg or Tl can be too wide as well as too narrow.", "With spin–orbit coupling a gap in r²SCAN+rVV10 is usually too narrow, so it needn't be nearer the real one than the gap without."], "caution": "Some of these results are doubtful; see the notes after them.", "structure": {"cell": {"a": 5.88, "c": 11.717}, "sites": [["Ga", "8d", 0.2749, 0.25, 0.125], ["Sb", "4a", 0, 0, 0], ["As", "4b", 0, 0, 0.5]], "relaxed_in": "r²SCAN+rVV10", "starting_structure": "a calculated one from the Alexandria database"}, "values": {"net_doping_per_cm3": [1e+18, 1e+19, 1e+20, 1e+21], "seebeck_coefficient_microvolt_per_K": {"300 K": [-145, -114, -81, null], "600 K": [-333, -228, -142, null], "900 K": [-496, -328, -194, null]}, "seebeck_coefficient_with_scattering_by_density_of_states_microvolt_per_K": {"300 K": [-90, 34, -24, null], "600 K": [-184, -31, 7, null], "900 K": [-282, -104, -2, null]}, "seebeck_coefficient_by_axis_microvolt_per_K": {"a": {"300 K": [-145, -115, -80, null], "600 K": [-335, -230, -142, null], "900 K": [-498, -329, -195, null]}, "c": {"300 K": [-144, -112, -81, null], "600 K": [-330, -226, -141, null], "900 K": [-492, -324, -191, null]}}, "conductivity_over_relaxation_time_1e18_per_ohm_m_s": {"300 K": [0.45, 2.9, 19, null], "600 K": [0.31, 2.4, 18, null], "900 K": [0.22, 2.0, 17, null]}, "conductivity_over_relaxation_time_by_axis_1e18_per_ohm_m_s": {"a": {"300 K": [0.44, 2.9, 19, null], "600 K": [0.31, 2.4, 18, null], "900 K": [0.22, 2.0, 17, null]}, "c": {"300 K": [0.46, 2.8, 18, null], "600 K": [0.31, 2.4, 18, null], "900 K": [0.22, 2.0, 16, null]}}, "undoped_seebeck_coefficient_microvolt_per_K": {"600 K": -579, "900 K": -396}, "undoped_seebeck_coefficient_with_scattering_by_density_of_states_microvolt_per_K": {"600 K": -808, "900 K": -538}, "undoped_seebeck_coefficient_by_axis_microvolt_per_K": {"a": {"600 K": -583, "900 K": -402}, "c": {"600 K": -572, "900 K": -383}}, "undoped_conductivity_over_relaxation_time_1e18_per_ohm_m_s": {"600 K": 0.0002, "900 K": 0.01}, "undoped_conductivity_over_relaxation_time_by_axis_1e18_per_ohm_m_s": {"a": {"600 K": 0.0002, "900 K": 0.01}, "c": {"600 K": 0.00021, "900 K": 0.01}}, "undoped_carriers_of_each_sign_per_cm3": {"600 K": 500000000000000.0, "900 K": 3.5e+16}, "fermi_level_above_the_conduction_band_bottom_eV": {"300 K": [0.05, 0.19, 0.32, null], "600 K": [-0.02, 0.13, 0.3, null], "900 K": [-0.14, 0.04, 0.26, null]}, "conductivity_mass_in_electron_masses": {"300 K": [0.063, 0.099, 0.15, null], "600 K": [0.09, 0.12, 0.16, null], "900 K": [0.13, 0.14, 0.17, null]}, "seebeck_mass_in_electron_masses": {"300 K": [0.058, 0.2, 0.61, null], "600 K": [0.14, 0.28, 0.61, null], "900 K": [0.34, 0.42, 0.65, null]}, "highest_power_factor_over_relaxation_time_1e10_W_per_m_K2_s": {"300 K": 12, "600 K": 41, "900 K": 88}, "doping_at_that_power_factor_per_cm3": {"300 K": 9e+19, "600 K": 5e+20, "900 K": 6e+20}, "seebeck_coefficient_at_that_power_factor_microvolt_per_K": {"300 K": -85, "600 K": -76, "900 K": -106}, "with_a_coefficient_of_at_least_100_microvolt_per_K": {"highest_power_factor_over_relaxation_time_1e10_W_per_m_K2_s": {"300 K": 12, "600 K": 39}, "doping_at_that_power_factor_per_cm3": {"300 K": 6e+19, "600 K": 2e+20}, "seebeck_coefficient_at_that_power_factor_microvolt_per_K": {"300 K": -100, "600 K": -101}}, "gap_of_these_bands_eV": 0.97}, "ground_state": {"method": "r²SCAN+rVV10", "program": "dft", "energy_above_hull_meV_per_atom": 17, "magnetic_order": "none"}, "notes_on_the_results": {"notes": ["The bands are r²SCAN's, corrected by a fit to HSE06's own levels at 41 k-points. Near the edges the fit misses a point that is left out of it by about 4 meV, on average.", "The bands have a gap of 0.97 eV, against a gap of 0.55 eV in r²SCAN with spin–orbit coupling. HSE06 was made self-consistent on a thin k-mesh, which can widen a narrow gap by about 0.05 eV.", "Within 0.3 eV of their bottom, the conduction bands have minima at Γ (one valley) and at the zone-boundary point k = (0.5, 0.5, 0) (2 valleys, shared by 2 bands, 0.22 eV higher). Here k is in the reciprocal axes of the conventional cell. Valleys with a barrier of under 15 meV between them count as one.", "The undoped values hang on the gap, and the coefficient above all on the assumption that electrons and holes have the same relaxation time. At 600 and 900 K they hold only for a perfect crystal, since a real one's defects can outnumber so few carriers. At 600 K the coefficient can be tens of μV/K off, since the sums count no state over 18 kT from the Fermi level. At 300 K the gap is too wide for the sums to give them.", "A null Seebeck coefficient at one doping is where the Fermi level would lie over 0.5 eV beyond the gap, which wasn't calculated.", "The highest power factor is sought among the dopings of 10¹⁷ to 10²¹ per cm³ that give the coefficient the carriers' own sign, and leave the Fermi level within 0.5 eV of the gap. At 600 and 900 K it is still rising at one of those limits. At 300 and 600 K its coefficient is under 100 μV/K in size, so the carriers' own conduction of heat would leave a poor thermoelectric."]}, "run_times": {"this_property": ["r²SCAN single point, 2 runs (8 atoms): 12 s (200 k-points) and 13 s (75 k-points) on 4 vCPUs.", "r²SCAN single point with band energies, 2 runs (8 atoms, 147 k-points): 14 s (bands at 70 k-points) and 15 s (bands at 3 k-points) on 4 vCPUs (Intel Xeon).", "r²SCAN+SOC single point with band energies, 5 runs (8 atoms, 5×5×5 k-mesh): from 9 s (bands at 5 k-points) to 39 s (bands at 85 k-points) on 16 vCPUs (AMD EPYC), summing to 2.0 min.", "r²SCAN+SOC single point with band energies (8 atoms, 5×5×5 k-mesh, bands at 4 k-points): 30 s on 4 vCPUs (AMD EPYC).", "Gaussian-process model of a hybrid's correction to the bands, 3 runs: 2 s each on 4 vCPUs (AMD EPYC), summing to 6 s.", "HSE06+SOC single point with band energies, 2 runs (8 atoms, 16 k-points, light settings): 3.0 min (bands at 16 k-points) and 3.6 min (bands at 20 k-points) on 16 vCPUs (AMD EPYC).", "BoltzTraP2, band interpolation and Boltzmann transport (8 atoms, 18 bands, 182 irreducible k-points): 9 s on 4 vCPUs (AMD EPYC).", "BoltzTraP2, band interpolation and search for valleys (8 atoms, 18 bands, 182 irreducible k-points): 8 s on 4 vCPUs (AMD EPYC).", "Together these used 2.4 vCPU-hours."]}}